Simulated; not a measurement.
{"material": "amorphous Ge₄₃Se₄₀S₁₇", "nominal_atomic_percent": {"Ge": 43.0, "S": 17.0, "Se": 40.0}, "how_its_cells_were_made": "A learned potential (a NEP) cooled 6 melts of about 100 atoms (starting temperature 1200 K) at 0.7 K/ps, under 0.3 GPa, and another, PET-MAD, annealed them. VASP, in r²SCAN+rVV10 without spin, then relaxed each glass's atoms and volume at 0 K. The melts were cooled under a load, which was chosen to bring six trial glasses near their measured densities. So fast a quench leaves more disorder than a real glass has, and the composition may really crystallise or unmix.", "cells": 6, "density": {"method": "The volume that VASP's r²SCAN+rVV10 gave after the learned potential's quench.", "known_error": "It was about 4% under the measured density in 32 chalcogenide glasses and films.", "g_per_cm3": 4.22}, "thermal_conductivity": {"method": "Calculated by the harmonic theory of Allen and Feldman, in r²SCAN+rVV10 without spin, by our plane-wave PAW DFT code. That relaxed each cell's atoms again at its volume, to 0.003 eV/Å, and found its force constants by perturbation theory, at 300 eV and Γ. They were interpolated to 4×4×4 wavevectors, with the long-ranged forces of the Born charges. A mode's diffusivity sums its couplings to the others by the heat flux, and we gave that sum's delta function a Gaussian's standard deviation of 0.45 to 0.48 meV, which is four spacings of the lower half of the modes. The modes have Bose–Einstein statistics, and the structure is frozen at every temperature. Anharmonicity, the long free paths of sound waves, any electrons' heat and a film's interfaces are left out.", "known_error": "It usually reads low, and it failed its check on changes. For about 35 chalcogenide glasses and films at room temperature, it gave a median of about 0.75 of the measured value, and 0.6 to 1.15 for eight in ten. Most bulk selenides read about 0.7, as did Ge₂Sb₂Te₅, the best-measured film, while one laboratory's films and two Te-rich glasses mostly read high. It followed the changes among bulk Ge–Ga–Se glasses, but among like tellurides it did worse than assuming none. Other temperatures are unchecked, and many such glasses soften or crystallise below 600 K.", "numerical_tests": "In tests on about ten chalcogenide cells, another k-point moved the value at 300 K by up to 4%, and the recommended 500 eV by about 1% at most. Leaving out the Born charges' forces lowered it by 2 to 6%. VASP's force constants, with our own sum, gave 7% more in one cell. Twice the atoms moved GeSe₂'s by −1 ± 3%.", "at_300_k_w_per_m_k": 0.195, "its_standard_error_over_the_cells": 0.005, "by_cell_at_300_k_w_per_m_k": {"1": 0.179, "2": 0.183, "3": 0.205, "4": 0.197, "5": 0.201, "6": 0.204}, "thermal_diffusivity_at_300_k_mm2_per_s": 0.135, "by_temperature_w_per_m_k": {"100 K": 0.17, "150 K": 0.184, "200 K": 0.19, "250 K": 0.193, "300 K": 0.195, "400 K": 0.197, "500 K": 0.198, "600 K": 0.198}}, "minimum_thermal_conductivity": {"method": "Cahill and Pohl's formula, for comparison, with the speeds of sound from Voigt's averages of VASP's r²SCAN+rVV10 elastic constants. For those a learned potential proposed how the ions follow a strain.", "known_error": "It reads high. For about 35 chalcogenides, the value at 300 K was a median 1.3 times the measured one, and 1.1 to 2.1 for eight in ten. Such cells' Young's moduli average about 14% under the measured ones, so the speeds are probably a little low.", "longitudinal_and_transverse_speeds_km_per_s": [2.75, 1.53], "at_300_k_w_per_m_k": 0.35, "at_high_temperature_w_per_m_k": 0.36}, "thermodynamics": {"method": "Our harmonic sums over the same r²SCAN+rVV10 modes of our DFT code, at constant volume.", "known_error": "They weren't checked against measurements. They leave out anharmonicity, expansion, the glass transition and the configurational entropy.", "heat_capacity_j_per_g_k": {"100 K": 0.236, "150 K": 0.289, "200 K": 0.317, "250 K": 0.332, "300 K": 0.342, "400 K": 0.352, "500 K": 0.356, "600 K": 0.359}, "vibrational_entropy_at_300_k_j_per_k_and_mole_of_atoms": 37.6, "zero_point_energy_mev_per_atom": 30.4}, "vibrations": {"method": "Our sums over the same harmonic r²SCAN+rVV10 modes and Allen–Feldman diffusivities of our DFT code, with the cells pooled. A participation ratio is 1 where all atoms share a mode's energy equally.", "known_error": "They weren't checked against measurements. In four cells of various glasses, VASP's wavenumbers agreed within about 5 cm⁻¹ (root mean square). So small a cell describes the lowest band poorly, and overstates a localised mode's participation ratio.", "columns": ["per cent of the modes", "their mean diffusivity in mm²/s", "per cent of the conductivity at 300 K", "their mean participation ratio at Γ", "per cent of the infrared intensity at Γ, by the Born charges of every cell"], "by_wavenumber_per_cm": {"0 to 50": [11.0, 0.386, 33.3, 0.43, 1.3], "50 to 100": [24.7, 0.205, 39.6, 0.46, 6.2], "100 to 150": [16.8, 0.11, 14.3, 0.36, 10.1], "150 to 200": [11.8, 0.053, 4.7, 0.2, 15.2], "200 to 250": [12.7, 0.04, 3.7, 0.18, 18.5], "250 to 300": [12.0, 0.038, 3.1, 0.14, 20.5], "300 to 350": [5.3, 0.021, 0.7, 0.06, 12.1], "350 to 400": [4.8, 0.016, 0.5, 0.04, 14.1], "400 to 450": [0.8, 0.007, 0.0, 0.03, 2.1]}}, "dielectric_response": {"method": "Perturbation theory in r²SCAN+rVV10 by our DFT code, on one shifted k-point, with the ions' part from the harmonic modes at Γ. One soft mode can dominate that part in a cell, so these are medians over every cell.", "known_error": "These weren't checked against measurements, and defect levels in a quenched cell's gap can inflate them. In 99 chalcogenide cells the electronic constant was a median 6% above that of a method in VASP, and the static one 9%. In cells 1, 2, 3 and 4, the program warned that the k-points may be too few for this response.", "electronic_dielectric_constant": 8.36, "static_dielectric_constant": 15.4, "mean_born_charges_e": {"Ge": 2.26, "S": -1.94, "Se": -1.61}}, "run_times": ["r²SCAN+rVV10 relaxation, perturbation theory with a field and Allen–Feldman sums in our DFT code, 6 runs (100 atoms): 751 to 846 s each on 16 vCPUs (AMD EPYC)."]}